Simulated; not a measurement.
{"formula": "BaAl2SiS6", "space_group": "P1", "property": "second-order optical susceptibility", "method": {"name": "r²SCAN perturbation theory to third order, for the electrons at low frequency with the ions held", "program": "The DFT code, with our own scripts for the figures over directions", "known_error": "In our tests on 17 crystals with gaps over 1.5 eV in r²SCAN, a main entry was typically 15% from the one measured with infrared light and at worst 3 times it, in NaNO₂, and small entries were far rougher."}, "notes": ["The response has local fields but no excitons, and keeps r²SCAN's own gap, which is about 3.7 eV on its k-mesh, though a mesh can miss the band edges.", "d is half of χ⁽²⁾, in Voigt's notation with x along a and y in the plane of a and b. Symmetry, and Kleinman's at low frequency, gives the entries that aren't listed, and all change sign in the inverted crystal.", "A powder's d is Kurtz and Perry's root mean square over orientations, which ignores phase matching. The largest d is a size, without its sign.", "Miller's ratio is the powder's d over the cube of the mean linear susceptibility.", "The remaining notes are on the crystal's structure and ground state.", "The gap in r²SCAN is typically 20 to 30% too narrow, by our tests."], "values": {"powder_d_pm_per_V": 6.29, "largest_d_with_pump_and_harmonic_polarised_alike_pm_per_V": 9.51, "light_polarised_for_that_d": "at θ = 84° from z and φ = 120° from x", "d_pm_per_V": {"d11": 6.81, "d23": -5.41, "d22": 4.47, "d12": -4.19, "d33": 4.16, "d16": 3.8, "d31": -2.89, "d13": -1.72, "d14": -1.67, "d32": 1.38}, "refractive_indices_for_light_polarised": {"at θ = 36° from z and φ = −129° from x": 2.13, "at θ = 89° from z and φ = −38° from x": 2.155, "at θ = 54° from z and φ = 52° from x": 2.182}, "miller_ratio_pm_per_V": 0.129}, "structure": {"cell": {"a": 6.157, "b": 6.241, "c": 6.398, "alpha": 99.28, "beta": 103.82, "gamma": 98.17}, "sites": [["Ba", "1a", 0, 0, 0], ["Al", "1a", 0.5247, 0.3865, 0.8238], ["Al", "1a", 0.7869, 0.5255, 0.4163], ["Si", "1a", 0.3699, 0.8133, 0.556], ["S", "1a", 0.1092, 0.5936, 0.2998], ["S", "1a", 0.2458, 0.1172, 0.5817], ["S", "1a", 0.4219, 0.7231, 0.8681], ["S", "1a", 0.5653, 0.2629, 0.1372], ["S", "1a", 0.6788, 0.858, 0.4637], ["S", "1a", 0.8582, 0.4332, 0.7454]], "relaxed_in": "r²SCAN", "starting_structure": "a guess, made by putting other elements into another crystal's structure, and relaxing or resizing it with learned potentials"}, "ground_state": {"method": "r²SCAN", "program": "dft", "energy_above_hull_meV_per_atom": 0, "magnetic_order": "none"}, "run_times": {"this_property": ["r²SCAN DFPT Raman tensors and χ⁽²⁾ with their ground state (10 atoms, 3×3×3 k-mesh, 4×4×4 k-mesh for the density and further k-points of its own for the field's response): 3.0 min on 16 vCPUs (AMD EPYC)."]}}